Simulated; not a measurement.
{"formula": "WFeIr2", "space_group": "Pmmm", "property": "magnetic ground state among collinear orders", "method": {"name": "r²SCAN", "program": "dft", "known_error": "On metals of V to Ni other than oxides and halides in our tests, it told rightly whether a magnet has a net moment or is an antiferromagnet in 82 of 96, made strong magnets' net moments 14% too large on average, and gave moments to 13 of 22 that have no magnetic order. Its competing phases and elements may have used any of our builds. Put on one zero, their energies agreed within 0.13 meV per atom in nine of ten, but about one magnetic run in fifty ended in another state."}, "notes": ["The moments are spins alone, and a site's is that within a sphere whose radius is about 0.4 of its atom's shortest bond.", "The values with spin–orbit coupling rest on a further run, with no atom moved and the spins started along c. All the others leave it out.", "Moments that are too large can reverse the polarisation's sign, as they do in iron.", "r²SCAN puts the magnetic metals Cr, Fe and Co too low in energy beside many of their compounds, so one that has been made can seem unstable, most of all where that element is among its competing phases.", "In our tests r²SCAN made most magnetic metals' net moments too large, a few by over half. A weak moment can be several times too large, and even a large one may not be real."], "caution": "Some of these results are doubtful; see the notes after them.", "structure": {"cell": {"a": 2.753, "b": 3.744, "c": 5.473}, "sites": [["W", "1a", 0, 0, 0], ["Fe", "1c", 0, 0, 0.5], ["Ir", "2t", 0.5, 0.5, 0.2568]], "relaxed_in": "r²SCAN", "starting_structure": "a calculated one from the Alexandria database"}, "values": {"magnetic_order": "ferromagnetic", "kind_of_order_is_decided_in_this_method": true, "net_moment_μB_per_formula_unit": 2.84, "magnetisation_T": 0.59, "site_moments_μB": {"W": -0.18, "Fe": 2.99, "Ir": 0.1}, "spin_polarisation_at_fermi_level_percent": -25, "with_spin_orbit": {"sizes_of_spin_moments_μB": {"W": 0.17, "Fe": 2.98}, "net_spin_moment_μB_per_formula_unit": 2.83}, "without_it_on_the_same_k_points": {"sizes_of_spin_moments_μB": {"W": 0.18, "Fe": 3.0}, "net_spin_moment_μB_per_formula_unit": 2.85}, "list_of_orders": [{"order": "parallel spins", "energy_meV_per_magnetic_atom": 0}, {"order": "spins opposed in none of the Fe–Fe pairs at 2.75 Å, none at 3.74 Å and half at 5.48 Å", "energy_meV_per_magnetic_atom": 5.7}, {"order": "spins opposed in none of the Fe–Fe pairs at 2.75 Å, none at 3.74 Å and all at 5.48 Å", "energy_meV_per_magnetic_atom": 15.9}, {"order": "spins opposed in none of the Fe–Fe pairs at 2.75 Å, all at 3.74 Å and none at 5.48 Å", "energy_meV_per_magnetic_atom": 84}, {"order": "spins opposed in all of the Fe–Fe pairs at 2.75 Å, all at 3.74 Å and all at 5.48 Å", "energy_meV_per_magnetic_atom": 90}]}, "ground_state": {"method": "r²SCAN", "program": "dft", "energy_above_hull_meV_per_atom": 55}, "notes_on_the_results": {"notes": ["By their coarse meshes of k-points, the list's energies can be several meV off.", "The polarisation is averaged over about 0.1 eV, and is negative since it favours the minority spin.", "This is the lowest state found from 11 collinear starts. The list's distances and energies, per Fe, are from rougher runs with fewer k-points, on the structure relaxed from parallel spins. With the two compared states relaxed and with the full k-points, the best other state of short period (spins opposed in none of the pairs at 2.75 Å, none at 3.74 Å and all at 5.48 Å) lies 10.3 meV per Fe higher. An order that turns over less often, as with two layers up and two down, or unevenly, as with one spin in four, lies closer to parallel spins, at +6.5 meV per Fe with the full k-points, but isn't counted as the best other state. The list leaves out further states, from +97 up."]}}